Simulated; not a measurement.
{"formula": "KAg2PS4", "space_group": "I-42m", "property": "an insulator's quasiparticle gap, as photoemission measures it", "method": {"name": "G₀W₀, starting from the crystal as relaxed in r²SCAN", "program": "dft", "settings": {"start": "PBE"}, "as_run": ["G₀W₀ from PBE, by the DFT code, on the structure that r²SCAN relaxed in the DFT code, with the screening's full dependence on frequency and without spin–orbit coupling or phonons."], "by_quantity": ["band gap, least direct gap: G₀W₀ from PBE"], "in_general": "One step of many-body perturbation theory corrects a starting functional's band edges for screened exchange and correlation. Excitons, phonons and spin–orbit coupling, which usually lower absorption edges, are left out. Started from r²SCAN it averaged 0.1 eV above 24 simple solids' measured gaps, and started from HSE06 0.3, scattering by 0.2. Those tests extrapolated the basis, where this calculation takes the DFT code's correction for it, and their errors needn't hold where compact d or f levels form a band edge. The DFT code calculates the quasiparticle levels. Our own scripts extrapolate them in k-points, apply the DFT code's correction for the incomplete basis, interpolate the corrections onto the crystal's denser bands, and for heavy atoms may estimate spin–orbit coupling from its effect in r²SCAN.", "caveats": ["One step of GW depends on its start. From PBE it usually leaves gaps too narrow, most with shallow filled d levels, or where it more than doubles PBE's gap."]}, "notes": ["G₀W₀ from PBE, by the DFT code, on the structure that r²SCAN relaxed in the DFT code, with the screening's full dependence on frequency and without spin–orbit coupling or phonons."], "caution": "Some of these results are doubtful; see the notes after them.", "structure": {"cell": {"a": 6.632, "c": 8.247}, "sites": [["K", "2a", 0, 0, 0], ["Ag", "4d", 0, 0.5, 0.25], ["P", "2b", 0, 0, 0.5], ["S", "8i", 0.1813, 0.1813, 0.3601]], "relaxed_in": "r²SCAN", "starting_structure": "a measured one from the Crystallography Open Database"}, "values": {"band_gap_by_G₀W₀_from_PBE_in_eV": 2.4, "least_direct_gap_by_G₀W₀_from_PBE_in_eV": 3.16, "excess_of_the_least_direct_gap_over_the_band_gap_by_G₀W₀_from_PBE_in_eV": 0.76}, "notes_on_the_results": {"notes": ["Band gap by G₀W₀: 2.40 eV, indirect, from the zone-boundary point k = (0, 0, 1) to Γ. The least direct gap is 3.16 eV, at the zone-boundary point k = (0, 0, 1). Here k is in the reciprocal axes of the conventional cell.", "In PBE, G₀W₀'s two edge states lie 1.13 eV apart. With bare exact exchange in place of PBE's exchange and correlation they would lie 8.5 eV apart, so screening takes back 6.1 eV. The quasiparticles' weights Z are 0.76 at the top and 0.79 at the bottom.", "Convergence: 32 k-points, with the screening and the empty bands cut off at 100 eV, give an unconverged 2.06 eV between the final edge states. Extrapolating the mesh, from 16 and 32 points, changes that by 0.00 eV. The DFT code's own correction for the incomplete basis, taken from two further runs on that finer mesh, one without it and one with it and with the program's own choice of bands and screening cutoff, changes those states' separation by +0.34 eV. The numerical error is about ±0.25 eV, mostly from the basis. That error's share from the basis isn't measured for this crystal, but is taken as 40% of the correction, and at least 0.25 eV.", "The compact d levels of Ag converge very slowly with the basis in GW, so where they form a band edge, the gap rests on the DFT code's correction for that basis, and may be off by a few tenths of an eV. Spin–orbit coupling changes r²SCAN's gap by under 0.02 eV."], "on_the_method": {"caveats": ["The compact d levels of Ag converge very slowly with the basis in GW, so where they form a band edge, the gap rests on the DFT code's correction for that basis, and may be off by a few tenths of an eV.", "The numerical error is about ±0.25 eV, mostly from the basis. That error's share from the basis isn't measured for this crystal, but is taken as 40% of the correction, and at least 0.25 eV."], "uncertainty_of_the_calculation": {"band gap": "0.25 eV"}}}, "run_times": {"this_calculation": ["G₀W₀@PBE quasiparticle energies with their ground state, 2 runs (8 atoms, 450 bands, 100 eV screening cutoff): 2.2 min (16 k-points) and 4.6 min (32 k-points) on 4 vCPUs (Intel Xeon).", "G₀W₀@PBE quasiparticle energies without the basis correction, with their ground state (8 atoms, 32 k-points, 450 bands, 100 eV screening cutoff): 62 s on 4 vCPUs (Intel Xeon).", "G₀W₀@PBE quasiparticle energies with the basis correction, with their ground state (8 atoms, 32 k-points, 270 bands, 101 eV screening cutoff): 67 s on 4 vCPUs (Intel Xeon).", "r²SCAN single point with band energies (8 atoms, 75 k-points, bands at 5 k-points): 7 s on 4 vCPUs (Intel Xeon).", "r²SCAN+SOC single point with band energies (8 atoms, 75 k-points, with a search for the band edges over many further k-points): 7 s on 16 vCPUs (AMD EPYC).", "Together these used 38 vCPU-minutes."]}}